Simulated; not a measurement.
{"formula": "Rh2Al9", "space_group": "P2_1/c", "property": "a calculation that gave no result", "of": {"calculation": "a search for hops in a learned potential", "settings": {"ion": "Al", "by": "interstitial"}}, "method": {"name": "a search for hops in a learned potential, for the crystal as relaxed in r²SCAN", "program": "UPET 0.3.1, and the DFT code"}, "structure": {"cell": {"a": 6.322, "b": 6.423, "c": 8.677, "beta": 95.14}, "sites": [["Rh", "4e", 0.2638, 0.1229, 0.8313], ["Al", "2a", 0, 0, 0], ["Al", "4e", 0.0966, 0.7121, 0.2264], ["Al", "4e", 0.2133, 0.1065, 0.5396], ["Al", "4e", 0.3883, 0.6956, 0.4965], ["Al", "4e", 0.4018, 0.0225, 0.2698]], "relaxed_in": "r²SCAN", "starting_structure": "a measured one from the Crystallography Open Database"}, "ground_state": {"method": "r²SCAN", "program": "dft", "energy_above_hull_meV_per_atom": 0, "magnetic_order": "none"}, "notes_on_the_results": {"notes": ["No barrier is given for interstitial Al, since the search in the learned potential failed to reach the saddle of a hop that may decide the barrier, and a second search, in PET-OMat, gave no sound path either. So DFT had no sound path to calculate. The search ran in the learned potential PET-MAD, in a supercell of 88 atoms that repeats every 12.1 Å, with the crystal's lattice held. The interstitial and its saddles were then relaxed again in a cell of 264 atoms (12.9 Å), whose energies are given. The interstitial can rest in several forms. Form A is a pair of Al atoms 2.57 Å apart that share one Al1 site. Form B, which is 0.70 eV higher, is at (0.08, 0.98, 0.37), with 6 Al at 2.49 to 2.86 Å and 2 Rh at 2.57 to 2.70 Å. Form C, which is 0.73 eV higher, is a pair of Al atoms 2.52 Å apart that share one Al2 site. Energies are counted from the interstitial's lowest form. The interstitial's lowest hops are one from form A to form C, in which 3 atoms move together, by 1.45, 1.29 and 0.88 Å, with its saddle at 0.75 eV; one from form B to form B, in which 2 atoms move together, by 4.01 and 1.84 Å, at 0.83 eV; one from form A to form C, in which 4 atoms move together, by 2.54, 2.24, 1.28 and 0.88 Å, at 0.85 eV; one from form B to form C, in which 2 atoms move together, by 1.75 and 1.13 Å, at 0.85 eV; one from form B to form C, in which 3 atoms move together, by 2.14, 2.04 and 0.88 Å, at 0.88 eV. Of 80 candidate hops, 14 were followed to a saddle. As the potential relaxes them, without DFT, the hops that it followed to a saddle cross the crystal along c at 0.83 eV, which is at best an upper limit. That figure doesn't count as a value. Halfway along, and roughly relaxed by the potential in the smaller cell, 2 hops whose saddles weren't reached lie at 0.21 eV (though its saddle is probably over 0.69) and 0.77 eV. The search broke down there, so that is no result. The search was then repeated with PET-OMat as the potential. As the potential relaxes them, without DFT, the hops that it followed to a saddle cross the crystal along a at 0.23 eV, which fails a check and may be far off. That figure doesn't count as a value. Halfway along, and roughly relaxed by the potential in the smaller cell, one hop whose saddle wasn't reached lies at 0.15 eV. The search broke down there, so that is no result. Its band had its highest image at 24.73 eV when given up, which is no result either. Every barrier, place, length and energy here, but the perfect crystal's, comes from structures that the learned potential relaxed and DFT didn't. Fixed settings of the search for hops, unless a run says otherwise: BFGS relaxes the defect's forms to 0.015 eV/Å or for 150 steps, whichever comes first. A band starts with 5 to 9 images between its ends, and has springs of 1 eV/Å² and the improved tangent. FIRE moves it to 0.3 eV/Å or for 25 steps, and then, with its top image climbing and looser limits for the others, to 0.04 eV/Å or for 80 steps. A band that passes a resting place is split there. A top image that hasn't settled is then moved on its own, by BFGS. A hop is given up if its ends relax to other places, if over 0.12 eV/Å is left on its top image, or if an atom jumps over 2.2 Å between images. In a larger cell BFGS relaxes each form and saddle to 0.01 eV/Å or for 110 steps, with a saddle kept from moving along its band. Any band still running 120 minutes into the search is stopped, and so is any relaxation at 180 minutes. Within one search, any second potential only recalculates the energies, with no atom moved, and its figures aren't given here."]}, "run_times": {"this_calculation": ["The learned potential PET-MAD, relaxations and nudged elastic bands for an interstitial's hops (89 atoms, at least 14 paths, minima and saddles relaxed again with 265 atoms): 2.1 h on 16 vCPUs (AMD EPYC).", "The learned potential PET-OMat, relaxations and nudged elastic bands for an interstitial's hops (89 atoms, at least 9 paths, minima and saddles relaxed again with 265 atoms): 83 min on 16 vCPUs (AMD EPYC).", "Together these used 55 vCPU-hours."]}}